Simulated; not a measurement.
{"formula": "AlN", "space_group": "F-43m", "property": "point defect", "of": {"defect": "Ti on Al's site"}, "method": {"name": "DD-RSH-CAM supercell at one k-point, with the atoms held where r²SCAN left them after a search in PBEsol, and corrected for its size", "program": "Our DFT code for the hybrid's energies, with VASP 6.6.1 for the search and the defect's orbitals, our DFT code for the band gap and the permittivities, and pydefect 0.10.1 for the correction", "known_error": "Seventeen donors' levels were 0.19 eV from measured ones on average, but the six deeper than 0.1 eV were 0.4 off and the worst 1.7. Those checks against measurement, and any on this hybrid's levels in the notes, took its energies from VASP, and weren't repeated with our DFT code's, which are used here."}, "notes": ["Where Ti has a partly filled d or f shell, its levels are less sure, since its structures and spins are r²SCAN's, and a hybrid too can misplace such a shell.", "Only the nearest neighbours are listed, so longer bonds may be left out.", "The remaining notes are on the crystal's structure and ground state.", "The gap in r²SCAN is typically 20 to 30% too narrow, by our tests."], "caution": "The crystal's structure or ground state is in some doubt; see the notes after the results.", "structure": {"cell": {"a": 4.37}, "sites": [["Al", "4a", 0, 0, 0], ["N", "4c", 0.25, 0.25, 0.25]], "relaxed_in": "r²SCAN", "starting_structure": "a calculated one from the Materials Cloud three-dimensional crystals database, as copied in the data set Massive Atomic Diversity"}, "values": {"host_band_gap_eV": 5.57, "stable_charges": [1, 0], "further_charges_may_be_stable": true, "transition_levels": [{"charges": "+1/0", "above_valence_band_eV": 4.15, "below_conduction_band_eV": 1.41}]}, "ground_state": {"method": "r²SCAN", "program": "our DFT code", "energy_above_hull_meV_per_atom": 24, "magnetic_order": "none"}, "notes_on_the_results": {"notes": ["Charges from +1 to −3 were calculated, in a supercell of 72 atoms whose images lie 9.8 Å apart. There, at one mean-value k-point, away from Γ, VASP relaxed 17 defect structures with PBEsol, and then, with r²SCAN, the best at each charge that the defect held. A relaxation stops, often at its first step in the second functional, once it is predicted to gain under 4 meV more in the first or 8 meV in the second, and that gain is counted. One that runs out of steps may have up to 50 meV left. The size correction (after Kumagai and Oba) uses a static permittivity of 8.0.", "VASP then ran DD-RSH-CAM on five of the defect's structures and on the perfect cell, with the atoms held. Those are the states that were stable in r²SCAN or might become so, and the hybrid hasn't tested any other charge. The valence-band top is the perfect cell's highest level, moved by r²SCAN's step from its k-point to the true top, and the gap of 5.6 eV is DD-RSH-CAM's by our DFT code. DD-RSH-CAM's share of exact exchange falls from 100% at short range to 24% at long range, which is the inverse of the crystal's electronic permittivity, and is half way between at 0.3 Å. Our DFT code then ran each of VASP's DD-RSH-CAM supercells again, with its own PAW files, starting from VASP's spins, and sought no other spin. The hybrid's energies and forces, the potentials for its size corrections and the perfect cell's levels are all our DFT code's. VASP's runs give only the shapes and heights of the defect's orbitals, which decide whether a state counts, and the atoms' shares of the spin.", "As the Fermi level rises through the gap, the defect's charge goes from +1 to 0. (+1/0) lies 4.15 eV above the valence-band top and 1.41 eV below the conduction-band bottom. No negative state was found to be stable in the gap (but no starting structure put a second electron into the first one's distortion).", "Counting from the valence-band top, the study from r²SCAN's energies, in HSE06's gap of 4.6 eV, has (+1/0) at 3.23 eV. That puts (+1/0) 1.32 eV below HSE06's conduction-band bottom. That study's energy at a charge of 0 isn't plain r²SCAN's, whose self-interaction tends to spread a carrier. The trapped electron's energy is taken from its orbital, as calculated in the same structure without that carrier. Not all of that study's levels are settled. That study's figures are by VASP.", "At a charge of +1, it has 4 N at 1.93 Å, where Al had 4 N at 1.89 Å. At a charge of 0, with one unpaired electron and 96% of the atoms' spin on one Ti, it has 4 N at 1.99 Å, where Al had 4 N at 1.89 Å.", "With self-interaction taken out, the study in r²SCAN traps an electron 1.32 eV from the conduction-band bottom, at a charge of 0. Methods can differ by half an eV or more on such a carrier, even on one structure.", "The remaining notes are on the crystal's structure and ground state.", "The crystal lies 24 meV per atom above another structure of this formula, a measured one (COD 9008860) in space group P6_3mc."]}, "run_times": {"this_property": ["Our DFT code, r²SCAN DFPT permittivity and Born charges with their ground state (2 atoms, 432 k-points, further k-points of its own for the field's response): 3 s on 4 vCPUs (AMD EPYC).", "Our DFT code, RPA@r²SCAN dielectric matrix at one q-point with its ground state (2 atoms, 16 k-points, 187 empty bands, 150 eV screening cutoff): 2 s on 4 vCPUs (AMD EPYC).", "Our DFT code, DD-RSH-CAM single point (2 atoms, 6×6×6 k-mesh): 3 s on 16 vCPUs (AMD EPYC).", "Our DFT code, DD-RSH-CAM's screened stand-in single point with band energies (2 atoms, 6×6×6 k-mesh, bands at 1 k-point): 7 s on 16 vCPUs (AMD EPYC).", "Our DFT code, r²SCAN single point (2 atoms, 432 k-points): 3 s on 4 vCPUs (Intel Xeon).", "Our DFT code, HSE06 single point with band energies (2 atoms, 6×6×6 k-mesh, bands at 1 k-point): 2 s on 16 vCPUs (Intel Xeon).", "Our DFT code, r²SCAN single point with band energies (2 atoms, 10×10×10 k-mesh, bands at 4 k-points): 6 s on 4 vCPUs (Intel Xeon).", "Our DFT code, r²SCAN DFPT Γ-point phonons, permittivity and Born charges with their ground state (2 atoms, 432 k-points, further k-points of its own for the field's response): 6 s on 4 vCPUs (Intel Xeon).", "pydefect, finite-size charge corrections, 30 runs: 2 to 4 s each on 4 vCPUs, summing to 77 s.", "Our DFT code, DD-RSH-CAM single point of a supercell, 6 runs (72 atoms, 1 k-point): from 64 s to 5.8 min (spin-polarised) on 4 vCPUs (Intel Xeon), summing to 21 min.", "Its runs, timed or not, include those on the perfect crystal, and the semilocal search for the defect's structures."]}}